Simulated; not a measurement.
{"formula": "NpNi2", "space_group": "Fd-3m", "property": "Bader charges", "method": {"name": "r²SCAN, with Bader's analysis of the density", "program": "our DFT code", "known_error": "In our tests on over 100 crystals, our DFT code's and VASP's mean charges of an element differed by 0.01 e in the median, and by about 0.3 e at most, in perchlorates, where our DFT code's match a calculation with all the electrons."}, "notes": ["A Bader charge is not an oxidation state: in a salt it's usually smaller, and in an alloy it also counts how the atoms share the space.", "Our own script averages the atoms' charges, and gives any maximum of the density on a bond between two like atoms of a non-metal or metalloid to those atoms.", "Electrons between the atoms, as in an electride, count as an atom's unless the density has a maximum there.", "The values leave out spin–orbit coupling.", "The remaining notes are on the crystal's structure and ground state.", "A partly filled 5f shell has several states in r²SCAN, and a calculation can end in one that is up to 0.1 eV per atom above the lowest, with another gap and another ranking of the magnetic orders. In our tests, r²SCAN's volumes for metals with moments on uranium, plutonium or americium ran from 6% too small to 15% too large.", "The ground state's moments on neptunium are the spins alone, without the orbital moments that spin–orbit coupling brings. The real moments on neptunium, and their order, may be quite different, and in many such metals they vanish.", "DFT can miss strong correlation in the 5f bands of neptunium, so the real states at the Fermi level may be quite different.", "r²SCAN can give a metal moments that are too large, or that the real one lacks, and can choose the wrong order."], "caution": "The crystal's structure or ground state is in some doubt; see the notes after the results.", "structure": {"origin_choice": 2, "cell": {"a": 7.096}, "sites": [["Np", "8a", 0.125, 0.125, 0.125], ["Ni", "16d", 0.5, 0.5, 0.5]], "relaxed_in": "r²SCAN", "starting_structure": "a measured one from the Crystallography Open Database"}, "values": {"mean_charges_e": {"Np": 0.98, "Ni": -0.49}, "mean_basin_volumes_Å3": {"Np": 18.9, "Ni": 12.9}}, "ground_state": {"method": "r²SCAN", "program": "our DFT code", "energy_above_hull_meV_per_atom": 0, "magnetic_order": "antiferromagnetic"}, "notes_on_the_results": {"notes": ["The remaining notes are on the crystal's structure and ground state.", "In its magnetic order, a distortion strains the crystal by up to 1.2% and shifts atoms by up to 0.02 Å, which is averaged out in the structure that is given."]}, "run_times": {"this_property": ["Our DFT code, r²SCAN single point with Bader charges (12 atoms, 490 k-points, spin-polarised): 55 s on 16 vCPUs (AMD EPYC)."]}}